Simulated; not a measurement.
{"formula": "La2NTe", "space_group": "Cccm", "property": "effective masses", "method": {"name": "r²SCAN+rVV10 without spin–orbit coupling or phonons, as the bare bands' conductivity masses, averaged over each edge's carriers at 300 K", "program": "The DFT code and BoltzTraP2 26.3.1", "known_error": "We have no test on magnets, whose masses depend strongly on the functional."}, "notes": ["A carrier's mass is the harmonic mean over directions.", "The distance to the next band is the least at one k-point, among the states within 0.1 eV of the edge.", "Spin–orbit coupling on its heavy atoms can change the masses markedly.", "The moments are held in their order, which a real crystal may have lost at 300 K. Another order, even of nearly the same energy, can halve or double a heavy mass.", "Values are capped at 50 mₑ. A heavier mass is only rough, and the interpolation's noise can make it far too light.", "The remaining notes are on the crystal's structure and ground state.", "r²SCAN+rVV10 can choose the wrong magnetic order, or give one to a crystal that really has none."], "caution": "The crystal's structure or ground state is in some doubt; see the notes after the results.", "structure": {"cell": {"a": 5.759, "b": 13.23, "c": 5.953}, "sites": [["La", "8l", 0.2154, 0.9022, 0], ["N", "4a", 0, 0, 0.25], ["Te", "4e", 0.25, 0.25, 0]], "relaxed_in": "r²SCAN+rVV10", "starting_structure": "a calculated one from the Alexandria database"}, "values": {"electron_mass_mₑ": 0.75, "electron_masses_by_direction_mₑ": {"along a": 0.47, "along c": 0.82, "along b": 1.5}, "electron_density_of_states_mass_mₑ": 0.69, "effective_density_of_conduction_states_at_300_K_per_cm3": 1.4e+19, "distance_to_the_next_conduction_band_of_its_spin_eV": 0.2, "hole_mass_mₑ": 0.93, "hole_masses_by_direction_mₑ": {"along c": 0.55, "along a": 0.73, "along b": "over 50"}, "hole_density_of_states_mass_mₑ": 1.5, "effective_density_of_valence_states_at_300_K_per_cm3": 4.6e+19, "distance_to_the_next_valence_band_of_its_spin_eV": 0.77}, "ground_state": {"method": "r²SCAN+rVV10", "program": "dft", "energy_above_hull_meV_per_atom": 24, "magnetic_order": "antiferromagnetic"}, "notes_on_the_results": {"notes": ["Holes: 0.55 mₑ along c, 0.73 along a and 140 along b, with a harmonic mean of 0.93. Their density-of-states mass, with all bands and valleys, is 1.49 mₑ. At the edge's own wavevector, the next band of its spin lies 0.97 eV lower. Among the states within 0.1 eV of the edge, that vertical distance falls to about 0.77 eV.", "The magnetic cell is twice as large as the crystal's primitive cell. That folds the bands, so the next band can be the same one, brought from another wavevector.", "The remaining notes are on the crystal's structure and ground state.", "The crystal lies 24 meV per atom above another structure of this formula, one built by analogy with a form of La₂BiN, in space group P4/nmm.", "In r²SCAN+rVV10, a gap as narrow as this crystal's is often half the real one, or less."]}, "run_times": {"this_property": ["r²SCAN+rVV10 single point with band energies, 5 runs (16 atoms, 210 k-points, spin-polarised): from 32 s (bands at 36 k-points) to 95 s (bands at 320 k-points) on 16 vCPUs (AMD EPYC), summing to 5.9 min.", "BoltzTraP2, band interpolation and Boltzmann transport (16 atoms, 8 bands, 339 irreducible k-points): 3 s on 4 vCPUs (AMD EPYC).", "Together these used 95 vCPU-minutes."]}}